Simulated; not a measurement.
{"formula": "Cu2CmO4", "space_group": "I4_1/a", "property": "relaxed structure and formation energy", "method": {"name": "r²SCAN", "program": "dft", "known_error": "On compounds of Pa to Cm in our tests, with or without rVV10, it missed over 50 measured formation enthalpies by 0.07 to 0.08 eV per atom and 147 volumes by 2.2% on average."}, "notes": ["DFT took every step of the relaxation. No distortion of lower symmetry was looked for, except any that an order of spins or orbitals brings, so the crystal may be unstable against one.", "The values with spin–orbit coupling rest on a further run, with no atom moved and the spins started along c. All the others leave it out. With Pa to Cm we haven't tested the coupling's effect on the formation energy against measurement, and it can differ much between functionals and between programs.", "The hull is built from a list of measured and predicted phases of these elements, in the same method. Most of those were relaxed by a learned potential and then loosely by DFT, which in a few left the potential's cell as it was.", "In our tests the cohesive energies of 22 transition metals missed by 0.4 eV per atom on average, and a compound carries its elements' errors in proportion.", "In our tests the cohesive energies of Th to Cm missed by up to 1 eV per atom.", "The density takes Cm's mass number as 247.", "The formation energy is relative to fcc Cu, antiferromagnetic distorted double hcp Cm and O₂ molecules.", "Nearly all the compounds of Cm from which the hull is built are copies of like elements' compounds, so a missing competing phase is likelier than usual.", "r²SCAN binds monovalent Cu in oxides too weakly against divalent Cu and the metal, by about 0.1 eV for each Cu atom in our test against measurement. So it makes Cu₂O unstable against CuO and Cu, though the real one is stable.", "Curium has no stable isotope, so this crystal is radioactive.", "r²SCAN can choose the wrong magnetic order, or give one to a crystal that really has none."], "caution": "Some of these results are doubtful; see the notes after them.", "structure": {"origin_choice": 2, "cell": {"a": 5.754, "c": 9.667}, "sites": [["Cu", "8c", 0, 0, 0], ["Cm", "4b", 0, 0.25, 0.625], ["O", "16f", 0.144, 0.0328, 0.8243]], "relaxed_in": "r²SCAN", "before_relaxation": {"source": "a guess, made by putting other elements into another crystal's structure, with its cell estimated from like compounds, by learned potentials and a fit to DFT's volumes", "space_group": "I4_1/a", "origin_choice": 2, "cell": {"a": 5.668, "c": 9.825}, "sites": [["Cu", "8c", 0, 0, 0], ["Cm", "4b", 0, 0.25, 0.625], ["O", "16f", 0.1506, 0.0482, 0.8225]]}}, "values": {"formation_energy_eV_per_atom": -1.792, "energy_above_hull_meV_per_atom": 0, "cohesive_energy_eV_per_atom": 5.07, "band_gap_eV": 0.42, "gap_is_direct": false, "least_direct_gap_eV": 0.45, "density_g_per_cm3": 9.09, "volume_Å3_per_atom": 11.43, "magnetic_order": "antiferromagnetic", "kind_of_order_is_decided_in_this_method": false, "net_moment_μB_per_formula_unit": 0.0, "formation_energy_with_spin_orbit_eV_per_atom": -1.785, "band_gap_with_spin_orbit_eV": 0.35, "dimensions_of_bonding": 3, "is_polar": false, "nearest_neighbours_Å": {"Cu–O": 1.88, "Cm–O": 2.44}, "neighbours": {"Cu": "4 O (2 at 1.88 and 2 at 1.90 Å) and 2 Cu at 2.88 Å [CuO₄ square, angles 86 to 94°]", "Cm": "8 O (4 at 2.44 and 4 at 2.45 Å) [distorted CmO₈ triangular dodecahedron]", "O": "2 Cu at 1.88 and 1.90 Å (113° apart) and 2 Cm at 2.44 and 2.45 Å"}, "shortest_distances_of_other_pairs_Å": {"Cu–Cm": 3.44, "Cm–Cm": 3.76}, "lowest_mixture_of_other_formulas": [{"formula": "CuCmO3", "space_group": "Pbcm", "share_of_atoms": 0.714, "formation_energy_eV_per_atom": -2.142, "structure_is_by_analogy": true}, {"formula": "CuO", "space_group": "C2/c", "share_of_atoms": 0.286, "formation_energy_eV_per_atom": -0.771, "structure_is_from": "the Materials Project"}], "energy_above_that_mixture_meV_per_atom": -42}, "notes_on_the_results": {"notes": ["Through its 4 O, Cu shares edges with 2 Cm, and corners with 4 Cu (Cu–O–Cu 113°) and 4 Cm. Through its 8 O, Cm shares edges with 4 Cu and 4 Cm, and corners with 8 Cu.", "Another structure of this formula, one built by analogy with a form of SmCu₂O₄, in space group C2/c, is level with the crystal, and has nearly the same volume.", "The relaxed crystal is itself among the listed phases, one built by analogy with a form of NdCu₂O₄.", "The magnetic order is undecided, since the runs disagree on how the lowest states rank.", "In its magnetic order, a distortion strains the crystal by up to 1.5% and shifts atoms by up to 0.05 Å, which is averaged out in the structure that is given. Before that averaging, half of Cu has 4 O (2 at 1.84 and 2 at 1.86 Å) and half has 4 O (2 at 1.92 and 2 at 1.94 Å).", "The band gap is indirect, from a point near k = (0.1, 0.22, 0.71) to the zone-boundary point k = (0, 0, 1). The least direct gap lies at a point near k = (0.15, 0.02, 0.96). Here k is in the reciprocal axes of the conventional cell.", "Spin–orbit coupling changes the gap by at most a third, and on average narrows the direct gaps by under a third of the least one, so the bands are taken not to be inverted by it.", "Without a U, the gap in r²SCAN of a compound with moments on an open d shell can be several times too narrow."]}, "run_times": {"relaxation_and_ground_state": ["r²SCAN single point, 9 runs (14 atoms, spin-polarised): from 30 s to 92 s (both of those: 5×5×5 k-mesh, light settings) on 4 vCPUs, summing to 7.4 min.", "r²SCAN single point, 16 runs (spin-polarised): from 21 s (14 atoms, 5×5×5 k-mesh, light settings) to 4.2 min (28 atoms, 64 k-points, light settings) on 16 vCPUs, summing to 20 min.", "r²SCAN relaxation, 4 runs (14 atoms, spin-polarised): from 49 s (245 k-points, 5 steps) to 6.2 min (245 k-points, 8 steps) on 16 vCPUs, summing to 11 min.", "r²SCAN single point with band energies, 4 runs (14 atoms, spin-polarised): from 25 s (72 k-points, bands at 21 k-points) to 1.7 min (245 k-points, bands at 412 k-points) on 16 vCPUs (AMD EPYC), summing to 4.7 min.", "r²SCAN+SOC single point with band energies, 2 runs (14 atoms, 72 k-points): 4.0 min (bands at 21 k-points) and 9.0 min (with a search for the band edges over many further k-points) on 16 vCPUs.", "Together these used 14 vCPU-hours."]}}